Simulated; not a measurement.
{"formula": "CeRuIn2", "space_group": "Cmcm", "property": "plasma frequency and Fermi velocity", "method": {"name": "r²SCAN", "program": "The DFT code and BoltzTraP2 26.3.1", "known_error": "In our tests on 28 metals, its plasma frequencies missed the measured ones by 13% in the median and were mostly too high, most of all in the magnets Fe and FeSn, at 1.7 and 2.6 times the measured."}, "notes": ["BoltzTraP2 interpolated the bands from 1475 irreducible k-points. The sums over the Fermi surface are at 300 K, without spin–orbit coupling. The plasma frequency is Drude's, unscreened. All electrons are taken to have one mean free path λ, which isn't calculated. Correlations that make electrons heavier are left out.", "Where Ce's 4f states lie at the Fermi level, their correlation can make the real velocity and plasma frequency far lower.", "The remaining notes are on the crystal's structure and ground state.", "r²SCAN leaves the 4f electron of trivalent Ce at the Fermi level, which can make an insulator a metal. A partly filled 4f shell has several states in r²SCAN, and a calculation can end in one that is up to 0.1 eV per atom above the lowest."], "structure": {"cell": {"a": 4.779, "b": 9.811, "c": 7.664}, "sites": [["Ce", "4c", 0, 0.0564, 0.25], ["Ru", "4c", 0, 0.8326, 0.25], ["In", "8f", 0, 0.3508, 0.0447]], "relaxed_in": "r²SCAN", "starting_structure": "a calculated one from the Alexandria database"}, "values": {"plasma_frequency_eV": 2.28, "rms_fermi_velocity_1e5_m_per_s": 2.92, "resistivity_times_mean_free_path_1e-16_ohm_m2": 29.3, "lowest_plasma_frequency_eV": 1.73, "highest_plasma_frequency_eV": 2.6, "resistivity_times_mean_free_path_along_best_axis_1e-16_ohm_m2": 22.6, "resistivity_times_mean_free_path_along_worst_axis_1e-16_ohm_m2": 45.6}, "ground_state": {"method": "r²SCAN", "program": "dft", "energy_above_hull_meV_per_atom": 0, "magnetic_order": "none"}, "notes_on_the_results": {"notes": ["The plasma frequency is 2.60 eV along a, 2.43 along c and 1.73 along b, with a root mean square of 2.28. On their own k-mesh, these sums have 0.53 states per eV and atom at the Fermi level.", "The resistivity times λ is 22.6 × 10⁻¹⁶ Ω m² along a, 27.6 along c and 45.6 along b, with a harmonic mean of 29.3."]}, "run_times": {"this_property": ["r²SCAN single point with band energies (8 atoms, 240 k-points, bands at 75 k-points): 59 s on 4 vCPUs (Intel Xeon).", "r²SCAN single point with band energies, 6 runs (8 atoms, 240 k-points): from 13 s (bands at 320 k-points) to 30 s (bands at 1,475 k-points) on 16 vCPUs (Intel Xeon), summing to 1.9 min.", "BoltzTraP2, band interpolation and Boltzmann transport, 4 runs (8 atoms, 10 bands): from 5 s (75 irreducible k-points) to 16 s (1,475 irreducible k-points) on 4 vCPUs (AMD EPYC), summing to 34 s.", "Together these used 37 vCPU-minutes."]}}